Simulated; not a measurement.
{"formula": "WSe2", "space_group": "P6_3/mmc", "property": "a dopant's or impurity's charge states, levels and formation energy", "of": {"defect": "F on Se's site"}, "series": ["Guests on Se's site in WSe2 (P6_3/mmc)", "F on Se's site in different crystals"], "results": {"r²SCAN+rVV10": {"method": {"name": "r²SCAN+rVV10 supercell at one k-point, searched from several starting structures in PBEsol, corrected for its size, and set against HSE06's band edges, with the energies of the states that are stable or nearly so from a larger supercell of 114 atoms at four k-points", "program": "VASP 6.6.1 for the supercells and the alignment of the band edges, and our DFT code for the host's permittivities, gap in HSE06 and competing phases, with our own scripts for the search, the relaxations and the size correction", "known_error": "As it's run here, 16 levels of single donors were 0.12 eV from measured ones on average, or 39% of their mean depth. It gave no value for 4 more, which may be the harder ones. The tests of the method as it's run here weren't blind: the calculation, and our rules for which values count, were refined after results on those cases had been seen, though nothing was fitted to them. With earlier builds and no larger supercell, a blind test missed our pass mark on 20 donors, whose depths were 0.15 eV from measured ones on average (75% of the mean depth). Formation energies were checked only for 8 interstitial 3d metals in Si, and were 0.43 eV (16%) from measured ones on average, and mostly too low.", "formation_energies": "They are VASP's, all raised by 0.03 eV, which is our DFT code's difference from it on single points at a charge of +1, each with its own elements. That is because VASP's PAW files here are lighter."}, "values": {"host_band_gap_in_HSE06_eV": 1.5, "stable_charges": [1, 0, -1], "transition_levels": [{"charges": "+1/0", "above_valence_band_eV": 0.9, "below_conduction_band_eV": 0.6}, {"charges": "0/-1", "above_valence_band_eV": 1.32, "below_conduction_band_eV": 0.18}], "formation_energy_with_fermi_level_at_valence_band_top_eV": {"+1": 1.17, "0": 2.07, "-1": 3.39}, "formation_energy_with_fermi_level_in_mid_gap_eV": 1.92, "growth_for_these_energies": {"favours_the_defect": "most", "chemical_potentials_from_elements_at_0_K_eV": {"F": -3.4, "Se": -0.92}, "in_equilibrium_with": ["elemental W", "solid WF₆ from the Materials Project"]}, "unpaired_electrons": {"+1": 0, "0": 1, "-1": 0}, "capture_of_a_carrier": {"check_of_the_relaxation_energy": {"method": "r²SCAN+rVV10 in VASP, on its own structures, corrected for each cell's size", "in_the_first_supercell_at_one_k_point_eV": 0.42, "in_114_atoms_with_four_k_points_eV": 0.43}, "charge_before": 0, "captures": "hole", "zero_phonon_line_eV": 0.9, "relaxation_energy_eV": 0.42, "mean_phonon_energy_meV": 19, "huang_rhys_factor": 22.2, "classical_barrier_to_nonradiative_capture_eV": 0.14, "emission_peak_if_radiative_eV": 0.48, "emission_width_at_300_K_eV": 0.35}}, "bader_charges": {"method": "Bader's partition of r²SCAN+rVV10's density in our DFT code, on VASP's structures and spins, in units of e. They are usually much smaller than formal charges.", "by_the_cell's_charge": {"+1": {"guest": -0.73, "atom_that_it_replaces": -0.59, "nearest_neighbours": [{"element": "W", "count": 3, "mean_charge": 1.26, "in_the_perfect_crystal": 1.17}]}, "0": {"guest": -0.74, "atom_that_it_replaces": -0.59, "nearest_neighbours": [{"element": "W", "count": 2, "mean_charge": 1.29, "in_the_perfect_crystal": 1.17}]}, "−1": {"guest": -0.75, "atom_that_it_replaces": -0.59, "nearest_neighbours": [{"element": "W", "count": 2, "mean_charge": 1.24, "in_the_perfect_crystal": 1.17}]}}}, "second_code": {"method": "Our DFT code repeated the stable states in r²SCAN+rVV10 as single points on VASP's structures and spins, with its own PAW files and its own energies of the elements. It then searched each for a lower electronic state, with the spin free and the atoms held. The structures, the band edges, any change in a larger supercell and any hydrogen-like estimate are taken from the first calculation, so those aren't checked.", "levels_above_valence_band": {"(+1/0)": {"VASP_eV": 0.9, "dft_eV": 0.89, "difference_as_percent_of_the_gap": -0.6}, "(0/−1)": {"VASP_eV": 1.32, "dft_eV": 1.34, "difference_as_percent_of_the_gap": 0.9}}, "formation_energy_from_the_elements_in_mid_gap": {"VASP_eV": -0.59, "dft_eV": -0.56, "difference_as_percent": 4.8}, "search_by_charge": {"+1": "It found no state more than 0.05 eV lower.", "0": "It found no state more than 0.05 eV lower.", "−1": "It found no state more than 0.05 eV lower."}}, "g0w0": {"method": "Our DFT code ran G₀W₀ from r²SCAN, without spin–orbit coupling, on the host's own cell, with a k-mesh of 5×5×2, and on the defect's closed shells, with the supercell's 54 sites and one k-point. A closed shell's quasiparticle gives the level with the atoms held, and our own code corrects that for the cell's size, taking its charge as a point. It also adds the change that treating the layers as dielectric slabs makes to r²SCAN+rVV10's level in that cell. VASP's energy of the relaxation that follows is added where an electron leaves, and subtracted where one arrives. A level that takes several electrons at once is the mean of its steps. These levels weren't converged in the cell's size or checked against measurements, and a d or f level can depend strongly on the functional from which G₀W₀ starts.", "host's_gap_eV": 1.48, "levels": {"(+1/0)": {"r²SCAN+rVV10's_level_as_percent_of_HSE06's_gap": 60, "G₀W₀'s_level_above_its_valence_band_eV": 0.88, "as_percent_of_its_gap": 59, "steps": [{"from_charge": 1, "to_charge": 0, "G₀W₀'s_level_with_the_atoms_held_eV": 1.24, "r²SCAN+rVV10's_relaxation_energy_eV": 0.4, "change_in_a_larger_supercell_eV": 0.05}]}, "(0/−1)": {"r²SCAN+rVV10's_level_as_percent_of_HSE06's_gap": 88, "G₀W₀'s_level_above_its_valence_band_eV": 1.32, "as_percent_of_its_gap": 89, "steps": [{"from_charge": -1, "to_charge": 0, "G₀W₀'s_level_with_the_atoms_held_eV": 1.05, "r²SCAN+rVV10's_relaxation_energy_eV": 0.36, "change_in_a_larger_supercell_eV": -0.1}]}}}}, "HSE06": {"method": {"name": "HSE06 supercell at one k-point, with the atoms relaxed from where r²SCAN+rVV10 left them after a search in PBEsol, and corrected for its size, with r²SCAN+rVV10's changes of energy in a larger supercell of 114 atoms at four k-points", "program": "Our DFT code, after the semilocal runs in VASP 6.6.1, with our own scripts for the search, the relaxations and the size correction", "known_error": "As it's run here, 19 levels of single donors were 0.10 eV from measured ones on average, or 32% of their mean depth. It gave no value for 1 more, which may be the harder ones. The tests of the method as it's run here weren't blind: the calculation, and our rules for which values count, were refined after results on those cases had been seen, though nothing was fitted to them. With an earlier build of VASP, no larger supercell and the atoms held, a blind test missed our pass mark on 20 donors, whose depths were 0.13 eV from measured ones on average (59% of the mean depth)."}, "values": {"host_band_gap_eV": 1.51, "stable_charges": [1, 0, -1], "transition_levels": [{"charges": "+1/0", "above_valence_band_eV": 0.77, "below_conduction_band_eV": 0.74}, {"charges": "0/-1", "above_valence_band_eV": 1.35, "below_conduction_band_eV": 0.17}], "capture_of_a_carrier": {"check_of_the_relaxation_energy": {"method": "r²SCAN+rVV10 in VASP, on its own structures, corrected for each cell's size", "in_the_first_supercell_at_one_k_point_eV": 0.42, "in_114_atoms_with_four_k_points_eV": 0.43}, "charge_before": 0, "captures": "hole", "zero_phonon_line_eV": 0.77, "relaxation_energy_eV": 0.42, "mean_phonon_energy_meV": 18, "huang_rhys_factor": 22.9, "classical_barrier_to_nonradiative_capture_eV": 0.08, "emission_peak_if_radiative_eV": 0.36, "emission_width_at_300_K_eV": 0.35}}}, "DD-RSH-CAM": {"method": {"name": "DD-RSH-CAM supercell at one k-point, with the atoms relaxed from where r²SCAN+rVV10 left them after a search in PBEsol, and corrected for its size, with r²SCAN+rVV10's changes of energy in a larger supercell of 114 atoms at four k-points", "program": "Our DFT code, after the semilocal runs in VASP 6.6.1, with our own scripts for the search, the relaxations and the size correction", "known_error": "As it's run here, 20 levels of single donors were 0.15 eV from measured ones on average, or 50% of their mean depth, and mostly too deep. The tests of the method as it's run here weren't blind: the calculation, and our rules for which values count, were refined after results on those cases had been seen, though nothing was fitted to them. With an earlier build of VASP, no larger supercell and the atoms held, a blind test missed our pass mark on 17 donors, whose depths were 0.19 eV from measured ones on average (79% of the mean depth)."}, "values": {"host_band_gap_eV": 1.51, "stable_charges": [1, 0, -1], "transition_levels": [{"charges": "+1/0", "above_valence_band_eV": 0.77, "below_conduction_band_eV": 0.74}, {"charges": "0/-1", "above_valence_band_eV": 1.33, "below_conduction_band_eV": 0.18}]}}}, "formation_energy_from_the_elements_in_mid_gap": {"about": "The guest comes from its element at 0 K, and any atom that it replaces returns to its own, so no compound limits their chemical potentials. The Fermi level is in the middle of HSE06's gap, and each method has its own lowest charge there. The elements have r²SCAN's structures and magnetic orders in each method, but for weak moments and moves worth under 0.05 eV, and any change that r²SCAN found in a larger supercell is added in each. Unless it's noted otherwise, the r²SCAN and rev-vdW-DF2 values are VASP's, shifted by our DFT code's difference from it on single points in r²SCAN. The HSE06 value comes from the same code and supercells as its levels, with no dispersion forces. The rev-vdW-DF2 value comes from single points in VASP on r²SCAN's structures and spins, at each charge within 0.5 eV of the lowest in r²SCAN. HSE06's and rev-vdW-DF2's formation energies haven't been checked against measurements.", "r²SCAN+rVV10": {"program": "VASP, shifted towards our DFT code", "charge": 1, "energy_eV": -0.56}, "HSE06": {"program": "our DFT code", "charge": 1, "energy_eV": -0.17, "by_charge_with_fermi_level_at_valence_band_top_eV": {"+1": -0.92, "0": -0.15, "−1": 1.2}}, "rev-vdW-DF2": {"program": "VASP, shifted towards our DFT code", "charge": 1, "energy_eV": -0.46}, "agreement": {"on_the_sign": "they agree", "spread_eV": 0.39, "spread_as_percent_of_the_mean_size": 98}}, "explaining_quantities": {"about": "These are for the first supercell, and the charges that came out stable, except those whose energy is only an estimate. Each functional relaxes from the last one's structure, and stops once it's predicted to gain under 8 meV more (16 in r²SCAN, after its first step), so distances may be a few hundredths of an Å off its own minimum, or still the last one's. One k-point can split bonds that should be equal, by as much as 6% for a soft centre in a narrow gap, and so a splitting of that size doesn't show a real distortion. A guest's move off its site may be false too. Orbitals are Kohn–Sham ones at the supercell's one k-point, which misses the band edges, and count from that functional's own valence-band top with no correction for the cell's charge, so they aren't transition levels. The nearest atoms needn't all be bonded.", "host_band_edges_on_r²SCAN+rVV10's_structure_with_the_mean_potentials_aligned": {"r²SCAN+rVV10": {"valence_band_top_eV": 0.0, "conduction_band_bottom_eV": 1.12}, "HSE06": {"valence_band_top_eV": -0.2, "conduction_band_bottom_eV": 1.3}}, "host_static_permittivity_in_r²SCAN_principal_values": [6.3, 14.6, 14.6], "r²SCAN+rVV10": {"moments_and_shares": "within VASP's atomic spheres", "nearest_atoms_of_the_replaced_atom_Å": {"W": [2.52, 2.53, 2.53]}, "by_charge": {"+1": {"no_atom_moved_in_this_functional": true, "nearest_atoms_Å": {"W": [2.22, 2.23, 2.24]}, "guest_off_its_site_Å": 0.49, "largest_move_of_a_host_atom_Å": 0.05, "the_cell's_moment_μB": 0, "highest_filled_orbital": {"eV": -0.31, "percent_on_the_guest": 0}, "lowest_empty_orbital": {"eV": 0.92, "percent_on_the_guest": 5}}, "0": {"no_atom_moved_in_this_functional": true, "nearest_atoms_Å": {"W": [2.15, 2.16, 2.8]}, "guest_off_its_site_Å": 0.5, "largest_move_of_a_host_atom_Å": 0.15, "the_cell's_moment_μB": 1, "moment_on_the_guest_μB": 0.04, "highest_filled_orbital": {"eV": 0.31, "percent_on_the_guest": 5}, "lowest_empty_orbital": {"eV": 1.26, "percent_on_the_guest": 4}}, "-1": {"no_atom_moved_in_this_functional": true, "nearest_atoms_Å": {"W": [2.19, 2.2], "Se": [2.82]}, "guest_off_its_site_Å": 0.57, "largest_move_of_a_host_atom_Å": 0.16, "the_cell's_moment_μB": 0, "highest_filled_orbital": {"eV": 0.84, "percent_on_the_guest": 5}, "lowest_empty_orbital": {"eV": 1.53, "percent_on_the_guest": 1}}}}, "HSE06": {"moments_and_shares": "Hirshfeld's and Voronoi's, in our DFT code", "nearest_atoms_of_the_replaced_atom_Å": {"W": [2.52, 2.52, 2.52]}, "by_charge": {"+1": {"no_atom_moved_in_this_functional": true, "nearest_atoms_Å": {"W": [2.22, 2.23, 2.23]}, "guest_off_its_site_Å": 0.49, "largest_move_of_a_host_atom_Å": 0.05, "the_cell's_moment_μB": 0, "highest_filled_orbital": {"eV": -0.35, "percent_on_the_guest": 0}, "lowest_empty_orbital": {"eV": 1.35, "percent_on_the_guest": 5}}, "0": {"nearest_atoms_Å": {"W": [2.15, 2.15, 2.81]}, "guest_off_its_site_Å": 0.5, "largest_move_of_a_host_atom_Å": 0.17, "the_cell's_moment_μB": 1, "moment_on_the_guest_μB": 0.05, "highest_filled_orbital": {"eV": 0.05, "percent_on_the_guest": 8}, "lowest_empty_orbital": {"eV": 1.72, "percent_on_the_guest": 6}}, "-1": {"nearest_atoms_Å": {"W": [2.18, 2.19], "Se": [2.82]}, "guest_off_its_site_Å": 0.57, "largest_move_of_a_host_atom_Å": 0.15, "the_cell's_moment_μB": 0, "highest_filled_orbital": {"eV": 0.83, "percent_on_the_guest": 8}, "lowest_empty_orbital": {"eV": 1.96, "percent_on_the_guest": 1}}}}, "DD-RSH-CAM": {"moments_and_shares": "Hirshfeld's and Voronoi's, in our DFT code", "nearest_atoms_of_the_replaced_atom_Å": {"W": [2.52, 2.52, 2.52]}, "by_charge": {"+1": {"nearest_atoms_Å": {"W": [2.21, 2.22, 2.23]}, "guest_off_its_site_Å": 0.5, "largest_move_of_a_host_atom_Å": 0.05, "the_cell's_moment_μB": 0, "highest_filled_orbital": {"eV": -0.34, "percent_on_the_guest": 0}, "lowest_empty_orbital": {"eV": 1.37, "percent_on_the_guest": 5}}, "0": {"nearest_atoms_Å": {"W": [2.14, 2.14, 2.81]}, "guest_off_its_site_Å": 0.51, "largest_move_of_a_host_atom_Å": 0.17, "the_cell's_moment_μB": 1, "moment_on_the_guest_μB": 0.05, "highest_filled_orbital": {"eV": 0.06, "percent_on_the_guest": 7}, "lowest_empty_orbital": {"eV": 1.71, "percent_on_the_guest": 6}}, "-1": {"nearest_atoms_Å": {"W": [2.12, 2.13], "Se": [2.84]}, "guest_off_its_site_Å": 0.61, "largest_move_of_a_host_atom_Å": 0.18, "the_cell's_moment_μB": 0, "highest_filled_orbital": {"eV": 0.95, "percent_on_the_guest": 7}, "lowest_empty_orbital": {"eV": 1.95, "percent_on_the_guest": 0}}}}}, "structure": {"host": {"relaxed_in": "r²SCAN+rVV10", "relaxed_by": "our DFT code", "cell": {"a": 3.3, "c": 13.151}, "sites": [["W", "2c", "1/3", "2/3", 0.25], ["Se", "4f", "1/3", "2/3", 0.6234]], "starting_structure": "a measured one from the Crystallography Open Database"}, "defect_in_r²SCAN+rVV10": {"supercell_vectors_Å": [[9.9, 0.0, 0.0], [4.95, 8.574, 0.0], [0.0, 0.0, 13.151]], "the_16_nearest_atoms_from_the_guest_by_charge_Å": {"+1": [["W", -1.63, -0.93, 1.19], ["W", 1.64, -0.93, 1.2], ["W", 0.01, 1.89, 1.19], ["Se", 0.0, 0.0, 2.88], ["Se", -1.63, -2.82, -0.5], ["Se", 1.64, -2.81, -0.51], ["Se", -3.26, 0.0, -0.5], ["Se", 3.26, 0.0, -0.5], ["Se", -1.62, 2.83, -0.51], ["Se", 1.63, 2.83, -0.5], ["W", 0.02, -3.77, 1.17], ["W", -3.26, 1.9, 1.16], ["W", 3.29, 1.9, 1.17], ["Se", -1.64, -0.94, -3.75], ["Se", 1.66, -0.94, -3.75], ["Se", 0.01, 1.91, -3.75]], "0": [["W", -1.61, -0.58, 1.31], ["W", 1.61, -0.58, 1.32], ["W", -0.01, 2.4, 1.46], ["Se", 1.63, -2.48, -0.34], ["Se", -1.65, -2.48, -0.34], ["Se", -0.01, 0.41, 2.98], ["Se", 3.25, 0.39, -0.35], ["Se", -3.26, 0.39, -0.34], ["Se", 1.6, 3.2, -0.31], ["Se", -1.61, 3.2, -0.31], ["W", 0.0, -3.4, 1.33], ["Se", 1.64, -0.56, -3.58], ["Se", -1.65, -0.56, -3.58], ["Se", 1.65, -2.44, 2.99], ["Se", -1.66, -2.45, 2.99], ["W", -3.27, 2.29, 1.33]], "-1": [["W", -1.52, -0.33, 1.54], ["W", 1.52, -0.33, 1.55], ["Se", 1.63, -2.3, -0.06], ["Se", -1.66, -2.3, -0.06], ["W", -0.02, 2.48, 1.75], ["Se", 3.23, 0.58, -0.09], ["Se", -3.24, 0.59, -0.08], ["Se", -0.02, 0.57, 3.33], ["W", 0.0, -3.25, 1.58], ["Se", 1.56, 3.34, -0.04], ["Se", 1.63, -0.38, -3.31], ["Se", -1.59, 3.35, -0.03], ["Se", -1.65, -0.38, -3.31], ["Se", -0.01, 2.47, -3.31], ["Se", 1.64, -2.24, 3.21], ["Se", -1.66, -2.24, 3.21]]}}}, "notes": {"on all the methods": ["Charges from +1 to −1 were calculated, in a supercell of 54 atoms whose images lie 9.9 Å apart. There, at one mean-value k-point, away from Γ, VASP relaxed 33 defect structures with PBEsol, and then, with r²SCAN+rVV10, the best at each charge that the defect held. A relaxation stops, often at its first step in the second functional, once it is predicted to gain under 4 meV more in the first or 8 meV in the second (16 after its first step), and that gain is counted. One that runs out of steps may have up to 50 meV left. The size correction (after Kumagai and Oba) uses a static permittivity of 6.4 to 14.6 by axis. That correction takes the crystal as uniform, and served for the search's comparisons of sites, structures and spins in PBEsol and r²SCAN+rVV10, and for relaxation energies. For the formation energies and levels it was then replaced, in each functional and supercell, by a like correction for a Gaussian charge in a stack of dielectric slabs, one for each layer, with 0.7 Å of vacuum between them and the same overall permittivities. That includes a dipole across the nearest gap between layers, whose size was matched to the far atoms' potentials. None of the tests against measurements used the slabs. Of the structures in PBEsol, 20 began from random distortions, at charges of +1, 0 and −1. Where PBEsol left other forms near the best there, the lowest few were relaxed in r²SCAN+rVV10 too. Last, four in PBEsol began from the best structure of a nearby charge. That stage found no clearly lower state that is counted.", "Each layer's mean position in its plane was held, since in a supercell one defect can make whole layers slide, as it couldn't in a large crystal.", "Only the nearest neighbours are listed, so longer bonds may be left out.", "Every value leaves out spin–orbit coupling, which in r²SCAN+rVV10 narrows the host's gap by 0.08 eV (7%).", "The host was relaxed with its symmetry kept. On a coarser k-mesh that both codes took, VASP's gap with the supercell's PAW files differs from our DFT code's in HSE06 by +0.019 eV (+1.3%), and in DD-RSH-CAM by +0.040 eV (+2.7%).", "DD-RSH-CAM's share of exact exchange comes from the electronic permittivity in r²SCAN, and wasn't made self-consistent. Fitted to the screening in the random-phase approximation on r²SCAN's bands, its inverse range is 1.36 Å⁻¹.", "The search can still miss a lower structure. In 91 settled defects of a random sample, twelve further random starting structures at each charge that they held lowered the least energy at some Fermi level by over 0.1 eV in 11, in r²SCAN's first supercell. The median of those falls was 0.4 eV (17% of the gap), and the largest 1.9 eV. Counting unstable charges too, 27 of 424 states fell by over 0.1 eV. This record's values include no such further random structures.", "To scale any error here, 0.1 eV is 6.7% of this crystal's gap in HSE06. The tests and other runs of ours that the methods' notes cite mostly used earlier builds of the programs."], "on r²SCAN+rVV10": ["Aligned by the mean electrostatic potential, HSE06's valence-band top lies 0.20 eV below r²SCAN+rVV10's, and its conduction-band bottom 0.18 eV above r²SCAN+rVV10's, whose gap is 1.12 eV with the supercell's settings. Unless it is said below, a deep level stays put while those edges move, so its depth changes by that edge's shift.", "With r²SCAN+rVV10, VASP also relaxed the states that are stable or nearly so in a larger supercell, of 114 atoms whose images lie 14.4 Å apart, and corrected them likewise. That changed their energies by −0.02 eV at +1, +0.03 eV at 0, −0.03 eV at 0 with the electron trapped and −0.06 eV at −1. In that cell they and the perfect crystal were last relaxed with four k-points in place of one, which by itself changed their energies by up to 0.01 eV, except that a state with a trapped or a widely spread carrier kept one, and takes that change from a state without it. The results include those changes, while the structures and the relaxation that follows a capture are the first cell's. Any other charge takes the change of the nearest one that was repeated without a trapped carrier. Counting from the valence-band top, the first cell alone gave (+1/0) at 0.85 eV; (0/−1) at 1.42 eV.", "At a charge of +1, it has 3 W at 2.23 Å, where Se had 3 W at 2.53 Å, and lies 0.5 Å off the site. At a charge of 0, with one unpaired electron and 75% of the atoms' spin on one W, it has 2 W at 2.16 Å, where Se had 3 W at 2.53 Å (of which 1 W is now 2.80 Å away), and lies 0.5 Å off the site. At a charge of −1, it has 2 W at 2.19 Å, where Se had 3 W at 2.53 Å (of which 1 W is now 3.03 Å away), and lies 0.6 Å off the site.", "At a charge of 0 the defect can capture a hole from the valence-band top, which frees 0.90 eV. The atoms then move, by 3.5 amu^½ Å in mass-weighted distance, and give 0.42 eV to phonons, so the emission peaks at 0.48 eV. By the forces that set off that motion, the phonons' mean energy is 19 meV, and so the Huang–Rhys factor is 22. That makes the band 0.21 eV wide at half its height in the cold, and 0.35 eV at 300 K. The two states' parabolas cross 0.14 eV up, which is the classical barrier to capture without light. Any error in HSE06's gap passes into these energies. Stiff modes rule the phonons' mean energy, so the Huang–Rhys factor is a lower bound. In our tests of an earlier version of this method in GaN, emission peaks were 0.15 to 0.9 eV too low, or 4 to 26% of its gap.", "F₂ is taken as no richer than at 1000 K and 1 bar, and all else is at 0 K.", "The level (0/−1) lies inside r²SCAN's own conduction band, and would leave the gap if it moved with that edge to HSE06's.", "The chemical potentials rest on energies at 0 K in r²SCAN+rVV10, by our DFT code, of the elements, the host and any competing phases, each relaxed within its symmetry and searched for lower magnetic states in small cells. Those phases were picked from lists of known and predicted crystals by earlier calculations and learned potentials' estimates, so one may have been missed. Unmeasured cells that seem to be only the host with a little of the guest weren't counted.", "The potentials depend on a compound that is made of molecules, and is counted as a solid at 0 K. If it's a gas in a real growth, the defect's cost could differ by an eV or more."], "on HSE06": ["Our DFT code then relaxed the perfect cell and four of the defect's structures in HSE06, on the same lattice but without dispersion forces. The perfect cell's atoms moved by up to 0.01 Å, which gained 0.04 eV, and the defect's structures were given the same moves beforehand. The valence-band top and the gap of 1.51 eV are HSE06's by our DFT code for the crystal's own cell, whose atoms were relaxed likewise, but on a k-mesh and with its symmetry kept. That widened the gap by 0.01 eV.", "At each structure's end our DFT code searched for a lower electronic state, with the net spin free. The atoms were held in that search, so it can miss a state that is lower only once they have moved. For the states that count it found none more than 0.03 eV lower.", "With r²SCAN+rVV10, VASP also relaxed the states that are stable or nearly so in a larger supercell, of 114 atoms whose images lie 14.4 Å apart, and corrected them likewise. That changed their energies by −0.02 eV at +1, +0.03 eV at 0 and −0.06 eV at −1. In that cell they and the perfect crystal were last relaxed with four k-points in place of one, which by itself changed their energies by up to 0.01 eV, except that a state with a trapped or a widely spread carrier kept one, and takes that change from a state without it. HSE06 wasn't run in that cell, and its energies at those charges are given the same changes. Any other charge takes the change of the nearest one that was repeated without a trapped carrier. Where its own electron is spread and not trapped, that state takes the change of the one without it.", "As the Fermi level rises through the gap, the defect's charge goes from +1 to 0, then −1. (+1/0) lies 0.77 eV above the valence-band top and 0.74 eV below the conduction-band bottom. (0/−1) lies 1.35 eV above the valence-band top and 0.17 eV below the conduction-band bottom.", "Counting from the valence-band top, the study from r²SCAN+rVV10's energies, in HSE06's gap of 1.50 eV on r²SCAN's structure, has (+1/0) at 0.90 eV; (0/−1) at 1.32 eV.", "At a charge of +1, it has 3 W at 2.22 Å, where Se had 3 W at 2.52 Å, and lies 0.5 Å off the site. At a charge of 0, with one unpaired electron and 73% of the atoms' spin on one W, it has 2 W at 2.15 Å, where Se had 3 W at 2.52 Å (of which 1 W is now 2.81 Å away), and lies 0.5 Å off the site. At a charge of −1, it has 2 W at 2.18 Å, where Se had 3 W at 2.52 Å (of which 1 W is now 3.04 Å away), and lies 0.6 Å off the site.", "The defect's own relaxation in HSE06 gained 0.00 eV at +1, 0.01 eV at 0 and 0.01 eV at −1.", "At a charge of 0 the defect can capture a hole from the valence-band top, which frees 0.77 eV. The atoms then move, by 3.7 amu^½ Å in mass-weighted distance, and give 0.42 eV to phonons, so the emission peaks at 0.36 eV. By the forces that set off that motion, the phonons' mean energy is 18 meV, and so the Huang–Rhys factor is 23. That makes the band 0.20 eV wide at half its height in the cold, and 0.35 eV at 300 K. The two states' parabolas cross 0.08 eV up, which is the classical barrier to capture without light. Any error in HSE06's gap passes into these energies. Stiff modes rule the phonons' mean energy, so the Huang–Rhys factor is a lower bound. This hybrid's light, as it's calculated here, wasn't checked against measurement."], "on DD-RSH-CAM": ["Our DFT code then relaxed the perfect cell and four of the defect's structures in DD-RSH-CAM, on the same lattice but without dispersion forces. The perfect cell's atoms moved by up to 0.01 Å, which gained 0.02 eV, and the defect's structures were given the same moves beforehand. The valence-band top and the gap of 1.51 eV are DD-RSH-CAM's by our DFT code for the crystal's own cell, whose atoms were relaxed likewise, but on a k-mesh and with its symmetry kept. That widened the gap by 0.01 eV. DD-RSH-CAM's share of exact exchange falls from 100% at short range to 8% at long range, which is the inverse of the crystal's electronic permittivity, and is half way between at 0.4 Å. Where a band edge is made of d levels whose shell isn't full, DD-RSH-CAM's gap can be far too wide: by 1 to 3 eV in the monoxides from MnO to NiO (Liu et al., 2020, J. Phys.: Condens. Matter 32, 015502). In our tests it is 0.7 eV too wide in TiO₂, whose shell is empty, and in LiCoO₂, whose cobalt has no moment, it is 6.5 eV where HSE06 gives 4.2.", "At each structure's end our DFT code searched for a lower electronic state, with the net spin free. The atoms were held in that search, so it can miss a state that is lower only once they have moved. For the states that count it found none more than 0.03 eV lower.", "With r²SCAN+rVV10, VASP also relaxed the states that are stable or nearly so in a larger supercell, of 114 atoms whose images lie 14.4 Å apart, and corrected them likewise. That changed their energies by −0.02 eV at +1, +0.03 eV at 0 and −0.06 eV at −1. In that cell they and the perfect crystal were last relaxed with four k-points in place of one, which by itself changed their energies by up to 0.01 eV, except that a state with a trapped or a widely spread carrier kept one, and takes that change from a state without it. DD-RSH-CAM wasn't run in that cell, and its energies at those charges are given the same changes. Any other charge takes the change of the nearest one that was repeated without a trapped carrier. Where its own electron is spread and not trapped, that state takes the change of the one without it.", "As the Fermi level rises through the gap, the defect's charge goes from +1 to 0, then −1. (+1/0) lies 0.77 eV above the valence-band top and 0.74 eV below the conduction-band bottom. (0/−1) lies 1.33 eV above the valence-band top and 0.18 eV below the conduction-band bottom.", "Counting from the valence-band top, the study from r²SCAN+rVV10's energies, in HSE06's gap of 1.5 eV, has (+1/0) at 0.90 eV; (0/−1) at 1.32 eV. That puts (+1/0) 0.60 eV and (0/−1) 0.18 eV below HSE06's conduction-band bottom.", "At a charge of +1, it has 3 W at 2.22 Å, where Se had 3 W at 2.52 Å, and lies 0.5 Å off the site. At a charge of 0, with one unpaired electron and 75% of the atoms' spin on one W, it has 2 W at 2.14 Å, where Se had 3 W at 2.52 Å (of which 1 W is now 2.81 Å away), and lies 0.5 Å off the site. At a charge of −1, it has 2 W at 2.12 Å, where Se had 3 W at 2.52 Å (of which 1 W is now 3.03 Å away), and lies 0.6 Å off the site.", "The defect's own relaxation in DD-RSH-CAM gained 0.01 eV at +1, 0.01 eV at 0 and 0.05 eV at −1.", "At a charge of 0 the defect can capture a hole from the valence-band top, which frees 0.77 eV. The atoms then move, by 3.7 amu^½ Å in mass-weighted distance, and give 0.41 eV to phonons, so the emission peaks at 0.36 eV. By the forces that set off that motion, the phonons' mean energy is 18 meV, and so the Huang–Rhys factor is 23. That makes the band 0.20 eV wide at half its height in the cold, and 0.35 eV at 300 K. The two states' parabolas cross 0.08 eV up, which is the classical barrier to capture without light. Any error in DD-RSH-CAM's gap passes into these energies. Stiff modes rule the phonons' mean energy, so the Huang–Rhys factor is a lower bound. This hybrid's light, as it's calculated here, wasn't checked against measurement."]}, "run_times": ["HSE06 single point, with a search for lower states, in our DFT code (54 atoms): 921 s on 8 vCPUs (Intel Xeon).", "HSE06 relaxation, with a search for lower states, in our DFT code (54 atoms): 381 s on 8 vCPUs (AMD EPYC).", "HSE06 band edges of the host in our DFT code, 2 runs (6 atoms): 9 to 44 s each on 16 vCPUs (AMD EPYC, Intel Xeon).", "HSE06 relaxation of the host's own cell in our DFT code (6 atoms): 26 s on 8 vCPUs (Intel Xeon).", "HSE06 relaxation, with a search for lower states, in our DFT code, 4 runs (54 atoms): 19 to 27 s each on one H200.", "DD-RSH-CAM single point, with a search for lower states, in our DFT code (54 atoms): 947 s on 8 vCPUs (AMD EPYC).", "DD-RSH-CAM relaxation, with a search for lower states, in our DFT code (54 atoms): 438 s on 8 vCPUs (AMD EPYC).", "DD-RSH-CAM band edges of the host in our DFT code, 2 runs (6 atoms): 12 to 24 s each on 16 vCPUs (AMD EPYC, Intel Xeon).", "DD-RSH-CAM relaxation of the host's own cell in our DFT code (6 atoms): 17 s on 8 vCPUs (Intel Xeon).", "DD-RSH-CAM relaxation, with a search for lower states, in our DFT code, 4 runs (54 atoms): 29 to 39 s each on one H200.", "HSE06 single point, with a search for lower states, in our DFT code (54 atoms): 13 s on one H100.", "DD-RSH-CAM single point, with a search for lower states, in our DFT code (54 atoms): 16 s on one H100.", "HSE06 single point of a reference in our DFT code, 2 runs (2 to 3 atoms): 5 to 26 s each on 8 vCPUs (AMD EPYC).", "r²SCAN+rVV10 single point, with a search for lower states, in our DFT code, 4 runs (54 atoms): 117 to 181 s each on 8 vCPUs (AMD EPYC).", "r²SCAN+rVV10 single point of a reference in our DFT code, 2 runs (2 to 3 atoms): 4 to 11 s each on 8 vCPUs (AMD EPYC, Intel Xeon).", "G₀W₀ of the host in our DFT code (6 atoms): 39 s on 16 vCPUs (Intel Xeon).", "G₀W₀ of a doped supercell in our DFT code, 2 runs (54 atoms): 74 to 75 s each on 16 vCPUs (AMD EPYC)."]}